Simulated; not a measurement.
{"formula": "YIrSi3", "space_group": "I4mm", "property": "surface energy and work function", "of": {"face": "(1 0 1)", "terminations": ["Y, with Si at 0.89 Å beneath it as cut", "Si, with Si at 0.58 Å and Ir at 1.49 Å beneath it as cut"]}, "method": {"name": "r²SCAN on a slab", "program": "dft", "known_error": "In our r²SCAN tests, work functions were 0.2 eV too low on average and up to 0.7 (37 faces of 16 crystals), and five elements' mean surface energies within 21% of measurement; compounds' are untested."}, "notes": ["The surface stress is rough: in our test on one face of a metal, it went from 0.8 to 1.9 N/m with the mesh and the thickness.", "The cut breaks 27.0 Y–Si (3.06 to 3.34 Å), 9.0 Y–Ir (3.32 Å), 4.5 Ir–Si (2.36 Å) and 4.5 Si–Si (2.55 Å) bonds per nm², for the two new faces together.", "The slab's two sides differ, so its energy and stress are their means, and any pair of numbers is in the order of the terminations.", "The slab is bare and stoichiometric. A learned potential (PET-OMat) chose its cut and starting positions, from which r²SCAN relaxed it, with its middle held. A reconstruction may have been missed, and no other thickness was tried.", "The values leave out spin–orbit coupling."], "values": {"mean_surface_energy_J_per_m2": 1.37, "work_function_eV": [2.68, 4.77], "mean_tensile_surface_stress_averaged_over_directions_N_per_m": 1.5, "outer_atoms_move_out_from_slab_middle_A": [{"Y": -0.35}, {"Si": -0.11}]}, "structure": {"cell": {"a": 4.173, "c": 9.785}, "sites": [["Y", "2a", 0, 0, 0], ["Ir", "2a", 0, 0, 0.3452], ["Si", "2a", 0, 0, 0.5826], ["Si", "4b", 0, 0.5, 0.2329]], "relaxed_in": "r²SCAN", "starting_structure": "a calculated one from the Materials Project", "slab": {"atoms": 20, "thickness_A": 15.4, "surface_cell": {"a": 4.17, "b": 5.71, "gamma": 111.4}}}, "ground_state": {"method": "r²SCAN", "program": "dft", "energy_above_hull_meV_per_atom": 5, "magnetic_order": "none"}, "notes_on_the_results": {"notes": ["Another cut of this face gives 1.43 J/m², as the mean of its two sides."]}, "run_times": {"this_property": ["The learned potential PET-OMat, first guess at the structure, which DFT may not use (5 atoms): 8 s on 4 vCPUs (Intel Xeon).", "The learned potential PET-OMat, screening and relaxations of candidate slabs, 3 runs (at most 112 atoms): from 30 s (1 face) to 4.1 min (12 faces) on 16 vCPUs (AMD EPYC), summing to 5.3 min.", "r²SCAN relaxation in a fixed cell, 5 runs (cell with vacuum): from 9 s (15 atoms, 81 k-points, 4 steps) to 93 s (40 atoms, 35 k-points, 5 steps) on 16 vCPUs (AMD EPYC), summing to 4.4 min.", "r²SCAN single point, 7 runs: from 21 s (5 atoms, 2,496 k-points) to 1.8 min (40 atoms, 70 k-points, cell with vacuum) on 16 vCPUs (AMD EPYC), summing to 6.5 min.", "r²SCAN single point, 3 runs: from 21 s (15 atoms, 169 k-points, cell with vacuum) to 39 s (5 atoms, 2,873 k-points) on 4 vCPUs (AMD EPYC), summing to 94 s.", "Together these used 4.4 vCPU-hours.", "These runs were for 5 cuts of its faces together."]}}